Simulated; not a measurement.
{"formula": "Tl2Bi2SnO6", "space_group": "P-3", "property": "refractive index and optical absorption", "method": {"name": "r²SCAN+rVV10 by independent particles, moved to HSE06's gap, without excitons, local fields, phonons or spin–orbit coupling", "program": "dft", "known_error": "In our tests on 54 crystals with direct gaps over 1.2 eV, it missed the refractive index measured below the gap by 3% on average, while Abbe numbers were about a quarter too high, and absorption near the edge was often only half the measured."}, "notes": ["Local fields would lower the index and the absorption most for light polarised perpendicular to its layers. In our tests on four layered semiconductors, that index less the one within the layers was 0.2 to 0.6 too high, so a large birefringence may be half the real one, and a small one many times too small or of the wrong sign. If p, d or f levels of Tl and Bi form a band edge, spin–orbit coupling mixes them, which can brighten a weak or forbidden transition, though not one that parity forbids, and can shrink the spread between polarisations.", "The onsets share the error of HSE06's gap. In our tests on 150 semiconductors to which it gave 1 to 4 eV, HSE06 missed the measured gap by 0.3 eV on average, and was up to about 1 eV too narrow in ionic ones.", "Coordinates of k are in the reciprocal axes of the conventional cell.", "The remaining notes are on the crystal's structure and ground state.", "The gap in r²SCAN+rVV10 is typically 20 to 30% too narrow, by our tests.", "With spin–orbit coupling a gap in r²SCAN+rVV10 is usually too narrow, so it needn't be nearer the real one than the gap without."], "caution": "Some of these results are doubtful; see the notes after them.", "structure": {"cell": {"a": 5.812, "c": 7.132}, "sites": [["Tl", "2d", "1/3", "2/3", 0.3993], ["Bi", "2d", "1/3", "2/3", 0.924], ["Sn", "1a", 0, 0, 0], ["O", "6g", 0.0973, 0.3507, 0.1422]], "relaxed_in": "r²SCAN+rVV10", "starting_structure": "a calculated one, made by putting other elements into a structure from the Materials Project or the Crystallography Open Database and relaxing it with the learned potential PET-OMat"}, "values": {"refractive_index_at_long_wavelengths": 2.27, "electronic_permittivity": 5.17, "refractive_index_at_589_nm": 2.39, "birefringence_at_long_wavelengths": 0.005, "birefringence_at_589_nm": 0.001, "abbe_number": null, "onset_of_direct_absorption_at_1_per_μm_eV": 3.16, "onset_above_band_gap_eV": 0.89, "onset_of_direct_absorption_at_10_per_μm_eV": 3.84, "direct_absorption_at_589_nm_per_μm": 0, "efficiency_of_an_ideal_solar_cell_0.5_μm_thick_by_direct_absorption_percent": 2.0}, "ground_state": {"method": "r²SCAN+rVV10", "program": "dft", "energy_above_hull_meV_per_atom": 73, "magnetic_order": "none"}, "notes_on_the_results": {"notes": ["Every transition is moved up by 0.68 eV, which makes the least direct gap 3.15 eV, as in HSE06. The band gap in HSE06 is 2.27 eV, and without phonons nothing is absorbed between the two.", "The transition across r²SCAN+rVV10's least direct gap, at a point near k = (0.31, 0.32, 0.05), is weak: its Kane energy 2|p|²/m is 0.43 eV, as a mean over polarisations (0.65 across c and 0.00 along c). The first transition at that point whose mean Kane energy is 1 eV or more lies 1.61 eV higher.", "Some polarisation reaches 1 per μm at 3.15 eV, and at 3.64 eV all of them do, a spread of 0.49 eV. By axis, it is first reached at 3.15 eV across c and 3.64 eV along c.", "Up to 10 eV, the mean ε₂, smoothed by 0.1 eV, has peaks of 7.3 at 5.6 eV and 7.1 at 6.6 eV.", "The mean index rises by 0.1004 from 656 to 486 nm, for an Abbe number of 13.9, which doesn't count, since with phonons the crystal would absorb some of that light across its indirect gap.", "Sunlight (AM1.5G) offers 9.5 mA/cm² above the band gap of 2.27 eV, of which a film 500 nm thick on a mirror, with no reflection at its front, absorbs 1.1 by direct transitions. With only the radiative loss of a perfect absorber with that gap, a film's efficiency would be 2.0%. With so indirect a gap a real film also absorbs with a phonon's help, as silicon does, and could be far more efficient.", "Spin–orbit coupling, which is left out, narrows the least direct gap by 0.10 eV, and may move the onsets by as much."]}, "run_times": {"this_property": ["HSE06 single point with band energies (11 atoms, 4×4×4 k-mesh, bands at 2 k-points): 25 s on 16 vCPUs (AMD EPYC).", "r²SCAN+rVV10 single point with independent-particle optics (11 atoms, 81 k-points, 95 bands, k·p interpolation between the k-points): 33 s on 4 vCPUs (AMD EPYC).", "r²SCAN+rVV10 single point with independent-particle optics (11 atoms, 81 k-points, 1 k-point for the optics, 18 empty bands): 16 s on 4 vCPUs (AMD EPYC).", "Together these used 9.9 vCPU-minutes."]}}